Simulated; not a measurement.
{"series": "recombinative desorption, as the reaction changes (crystal: Si; face: (110); cover of the other sites: H; site: two top atoms that face each other across a trough; site's atoms: Si and Ge)", "what_changes": "the reaction", "about": "These values are gathered from the members' own records, and the series may have further members that aren't given here. A pair of members is compared in the methods that have both. The methods disagree on it if two put it in opposite orders, each by more than any stated margin, and it's otherwise too close to tell if one is within that margin. Signs are counted likewise. A percentage is null where the mean size is within the margin. Agreement between methods doesn't show that they're right.", "quantities": [{"quantity": "the barrier from the lowest earlier minimum on the surface to the saddle, in eV", "methods_and_checks": [{"for": ["Cl* + H* → HCl(g), at two top atoms that face each other across a trough (Si–Cl and Ge–H)", "H* + H* → H₂(g), at two top atoms that face each other across a trough (Si–H and Ge–H)", "I* + H* → HI(g), at two top atoms that face each other across a trough (Si–I and Ge–H)"], "about": "Plane-wave PAW DFT on slabs in the DFT code, with no zero-point terms. A learned potential proposed the structures, r²SCAN+rVV10 converged them, and any other method is a single point on those. This sort of step missed our check against measurements. Against 6 measured barriers to the desorption of H₂ from Si, Ge and diamond, and of HCl and HBr from Ge, with zero-point terms added and the lowest of our mechanisms for each, r²SCAN+rVV10 was off by 0.33 eV on average (15% of their mean size), and too high in 4. On the same structures the error was 0.34 eV (15%) in HSE06-D3(BJ), 0.43 eV (19%) in rev-vdW-DF2, 0.49 eV (21%) in RPBE. Of 8 differences over 0.3 eV between those cases, r²SCAN+rVV10 had the right sign in 8, and was off by 0.63 eV (39%) on average. Most of the references rest on desorption peaks with an assumed prefactor, and are uncertain by about 15%. The largest misses, on diamond, are each for one mechanism. RPBE has no dispersion term, so can put a state that dispersion binds, as it does a large adsorbed molecule, far too high. The methods' agreement is therefore also counted without it."}, {"for": ["F* + H* → HF(g), at two top atoms that face each other across a trough (Si–F and Ge–H)"], "about": "Plane-wave PAW DFT on slabs in the DFT code, with no zero-point terms. A learned potential proposed the structures, r²SCAN+rVV10 converged them, and any other method is a single point on those. This sort of step missed our check against measurements. Against 6 measured barriers to the desorption of H₂ from Si, Ge and diamond, and of HCl and HBr from Ge, with zero-point terms added and the lowest of our mechanisms for each, r²SCAN+rVV10 was off by 0.33 eV on average (15% of their mean size), and too high in 4. On the same structures the error was 0.34 eV (15%) in HSE06-D3(BJ), 0.43 eV (19%) in rev-vdW-DF2, 0.49 eV (21%) in RPBE. Of 8 differences over 0.3 eV between those cases, r²SCAN+rVV10 had the right sign in 8, and was off by 0.63 eV (39%) on average. Most of the references rest on desorption peaks with an assumed prefactor, and are uncertain by about 15%. The largest misses, on diamond, are each for one mechanism. RPBE has no dispersion term, so can put a state that dispersion binds, as it does a large adsorbed molecule, far too high. The methods' agreement is therefore also counted without it. A value “on a cluster” is a hybrid's on the slab, corrected to the named method on a cluster that is cut from it, and so isn't independent of that hybrid's."}], "members": [{"member": "Cl* + H* → HCl(g), at two top atoms that face each other across a trough (Si–Cl and Ge–H)", "r²SCAN+rVV10": 2.68, "HSE06-D3(BJ)": 2.71, "rev-vdW-DF2": 2.45, "RPBE": 2.39}, {"member": "F* + H* → HF(g), at two top atoms that face each other across a trough (Si–F and Ge–H)", "note": "Its own record lists a doubt. Its saddle is very loose, or another motion's.", "r²SCAN+rVV10": 2.83, "CCSD(T) on a cluster": 3.0, "HSE06-D3(BJ)": 2.78, "rev-vdW-DF2": 2.54, "RPBE": 2.58, "ωB97M-V on a cluster": 2.89}, {"member": "H* + H* → H₂(g), at two top atoms that face each other across a trough (Si–H and Ge–H)", "r²SCAN+rVV10": 2.1, "HSE06-D3(BJ)": 2.1, "rev-vdW-DF2": 2.0, "RPBE": 1.99}, {"member": "I* + H* → HI(g), at two top atoms that face each other across a trough (Si–I and Ge–H)", "note": "The path rises with no saddle."}], "agreement": {"margin": 0.03, "all methods but RPBE and CCSD(T) on a cluster and ωB97M-V on a cluster": {"on_each_member's_sign": {"agree": 3, "disagree": 0}, "on_each_pair's_order": {"agree": 3, "disagree": 0}}, "all methods": {"on_each_member's_sign": {"agree": 3, "disagree": 0}, "on_each_pair's_order": {"agree": 3, "disagree": 0}}, "HSE06-D3(BJ) against r²SCAN+rVV10": {"on_each_member's_sign": {"agree": 3, "disagree": 0}, "on_each_pair's_order": {"agree": 3, "disagree": 0}, "mean_difference": -0.00667, "mean_absolute_difference_as_percent_of_the_mean_size": 1.1, "mean_absolute_difference_in_changes_between_members_as_percent_of_their_mean_size": 11.0}, "rev-vdW-DF2 against r²SCAN+rVV10": {"on_each_member's_sign": {"agree": 3, "disagree": 0}, "on_each_pair's_order": {"agree": 3, "disagree": 0}, "mean_difference": -0.207, "mean_absolute_difference_as_percent_of_the_mean_size": 8.1, "mean_absolute_difference_in_changes_between_members_as_percent_of_their_mean_size": 26.0}, "RPBE against r²SCAN+rVV10": {"on_each_member's_sign": {"agree": 3, "disagree": 0}, "on_each_pair's_order": {"agree": 3, "disagree": 0}, "mean_difference": -0.217, "mean_absolute_difference_as_percent_of_the_mean_size": 8.5, "mean_absolute_difference_in_changes_between_members_as_percent_of_their_mean_size": 24.7}}}, {"quantity": "the largest rise on the whole way from the reactants to the products, any desorption included, in eV", "methods_and_checks": [{"for": ["Cl* + H* → HCl(g), at two top atoms that face each other across a trough (Si–Cl and Ge–H)", "H* + H* → H₂(g), at two top atoms that face each other across a trough (Si–H and Ge–H)", "I* + H* → HI(g), at two top atoms that face each other across a trough (Si–I and Ge–H)"], "about": "Plane-wave PAW DFT on slabs in the DFT code, with no zero-point terms. A learned potential proposed the structures, r²SCAN+rVV10 converged them, and any other method is a single point on those. This sort of step missed our check against measurements. Against 6 measured barriers to the desorption of H₂ from Si, Ge and diamond, and of HCl and HBr from Ge, with zero-point terms added and the lowest of our mechanisms for each, r²SCAN+rVV10 was off by 0.33 eV on average (15% of their mean size), and too high in 4. On the same structures the error was 0.34 eV (15%) in HSE06-D3(BJ), 0.43 eV (19%) in rev-vdW-DF2, 0.49 eV (21%) in RPBE. Of 8 differences over 0.3 eV between those cases, r²SCAN+rVV10 had the right sign in 8, and was off by 0.63 eV (39%) on average. Most of the references rest on desorption peaks with an assumed prefactor, and are uncertain by about 15%. The largest misses, on diamond, are each for one mechanism. RPBE has no dispersion term, so can put a state that dispersion binds, as it does a large adsorbed molecule, far too high. The methods' agreement is therefore also counted without it."}, {"for": ["F* + H* → HF(g), at two top atoms that face each other across a trough (Si–F and Ge–H)"], "about": "Plane-wave PAW DFT on slabs in the DFT code, with no zero-point terms. A learned potential proposed the structures, r²SCAN+rVV10 converged them, and any other method is a single point on those. This sort of step missed our check against measurements. Against 6 measured barriers to the desorption of H₂ from Si, Ge and diamond, and of HCl and HBr from Ge, with zero-point terms added and the lowest of our mechanisms for each, r²SCAN+rVV10 was off by 0.33 eV on average (15% of their mean size), and too high in 4. On the same structures the error was 0.34 eV (15%) in HSE06-D3(BJ), 0.43 eV (19%) in rev-vdW-DF2, 0.49 eV (21%) in RPBE. Of 8 differences over 0.3 eV between those cases, r²SCAN+rVV10 had the right sign in 8, and was off by 0.63 eV (39%) on average. Most of the references rest on desorption peaks with an assumed prefactor, and are uncertain by about 15%. The largest misses, on diamond, are each for one mechanism. RPBE has no dispersion term, so can put a state that dispersion binds, as it does a large adsorbed molecule, far too high. The methods' agreement is therefore also counted without it. A value “on a cluster” is a hybrid's on the slab, corrected to the named method on a cluster that is cut from it, and so isn't independent of that hybrid's."}], "members": [{"member": "Cl* + H* → HCl(g), at two top atoms that face each other across a trough (Si–Cl and Ge–H)", "r²SCAN+rVV10": 2.84, "HSE06-D3(BJ)": 2.87, "rev-vdW-DF2": 2.75, "RPBE": 2.39}, {"member": "F* + H* → HF(g), at two top atoms that face each other across a trough (Si–F and Ge–H)", "note": "Its own record lists a doubt.", "r²SCAN+rVV10": 3.04, "HSE06-D3(BJ)": 2.9, "rev-vdW-DF2": 2.9, "RPBE": 2.58}, {"member": "H* + H* → H₂(g), at two top atoms that face each other across a trough (Si–H and Ge–H)", "r²SCAN+rVV10": 2.1, "HSE06-D3(BJ)": 2.1, "rev-vdW-DF2": 2.0, "RPBE": 1.99}, {"member": "I* + H* → HI(g), at two top atoms that face each other across a trough (Si–I and Ge–H)", "note": "No saddle was found.", "r²SCAN+rVV10": 2.89, "HSE06-D3(BJ)": 3.06, "rev-vdW-DF2": 2.79, "RPBE": 2.24}], "agreement": {"margin": 0.03, "all methods but RPBE": {"on_each_member's_sign": {"agree": 4, "disagree": 0}, "on_each_pair's_order": {"agree": 4, "disagree": 1, "too_close_to_tell": 1}}, "all methods": {"on_each_member's_sign": {"agree": 4, "disagree": 0}, "on_each_pair's_order": {"agree": 3, "disagree": 2, "too_close_to_tell": 1}}, "HSE06-D3(BJ) against r²SCAN+rVV10": {"on_each_member's_sign": {"agree": 4, "disagree": 0}, "on_each_pair's_order": {"agree": 4, "disagree": 1, "too_close_to_tell": 1}, "mean_difference": 0.015, "mean_absolute_difference_as_percent_of_the_mean_size": 3.1, "mean_absolute_difference_in_changes_between_members_as_percent_of_their_mean_size": 33.4}, "rev-vdW-DF2 against r²SCAN+rVV10": {"on_each_member's_sign": {"agree": 4, "disagree": 0}, "on_each_pair's_order": {"agree": 6, "disagree": 0}, "mean_difference": -0.108, "mean_absolute_difference_as_percent_of_the_mean_size": 4.0, "mean_absolute_difference_in_changes_between_members_as_percent_of_their_mean_size": 5.2}, "RPBE against r²SCAN+rVV10": {"on_each_member's_sign": {"agree": 4, "disagree": 0}, "on_each_pair's_order": {"agree": 5, "disagree": 1}, "mean_difference": -0.417, "mean_absolute_difference_as_percent_of_the_mean_size": 15.4, "mean_absolute_difference_in_changes_between_members_as_percent_of_their_mean_size": 56.8}}}, {"quantity": "the reaction energy, in eV", "methods_and_checks": [{"for": ["Cl* + H* → HCl(g), at two top atoms that face each other across a trough (Si–Cl and Ge–H)", "H* + H* → H₂(g), at two top atoms that face each other across a trough (Si–H and Ge–H)", "I* + H* → HI(g), at two top atoms that face each other across a trough (Si–I and Ge–H)"], "about": "Plane-wave PAW DFT on slabs in the DFT code, with no zero-point terms. A learned potential proposed the structures, r²SCAN+rVV10 converged them, and any other method is a single point on those. This sort of step missed our check against measurements. Against 6 measured barriers to the desorption of H₂ from Si, Ge and diamond, and of HCl and HBr from Ge, with zero-point terms added and the lowest of our mechanisms for each, r²SCAN+rVV10 was off by 0.33 eV on average (15% of their mean size), and too high in 4. On the same structures the error was 0.34 eV (15%) in HSE06-D3(BJ), 0.43 eV (19%) in rev-vdW-DF2, 0.49 eV (21%) in RPBE. Of 8 differences over 0.3 eV between those cases, r²SCAN+rVV10 had the right sign in 8, and was off by 0.63 eV (39%) on average. Most of the references rest on desorption peaks with an assumed prefactor, and are uncertain by about 15%. The largest misses, on diamond, are each for one mechanism. RPBE has no dispersion term, so can put a state that dispersion binds, as it does a large adsorbed molecule, far too high. The methods' agreement is therefore also counted without it."}, {"for": ["F* + H* → HF(g), at two top atoms that face each other across a trough (Si–F and Ge–H)"], "about": "Plane-wave PAW DFT on slabs in the DFT code, with no zero-point terms. A learned potential proposed the structures, r²SCAN+rVV10 converged them, and any other method is a single point on those. This sort of step missed our check against measurements. Against 6 measured barriers to the desorption of H₂ from Si, Ge and diamond, and of HCl and HBr from Ge, with zero-point terms added and the lowest of our mechanisms for each, r²SCAN+rVV10 was off by 0.33 eV on average (15% of their mean size), and too high in 4. On the same structures the error was 0.34 eV (15%) in HSE06-D3(BJ), 0.43 eV (19%) in rev-vdW-DF2, 0.49 eV (21%) in RPBE. Of 8 differences over 0.3 eV between those cases, r²SCAN+rVV10 had the right sign in 8, and was off by 0.63 eV (39%) on average. Most of the references rest on desorption peaks with an assumed prefactor, and are uncertain by about 15%. The largest misses, on diamond, are each for one mechanism. RPBE has no dispersion term, so can put a state that dispersion binds, as it does a large adsorbed molecule, far too high. The methods' agreement is therefore also counted without it. A value “on a cluster” is a hybrid's on the slab, corrected to the named method on a cluster that is cut from it, and so isn't independent of that hybrid's."}], "members": [{"member": "Cl* + H* → HCl(g), at two top atoms that face each other across a trough (Si–Cl and Ge–H)", "r²SCAN+rVV10": 2.84, "HSE06-D3(BJ)": 2.87, "rev-vdW-DF2": 2.75, "RPBE": 2.29}, {"member": "F* + H* → HF(g), at two top atoms that face each other across a trough (Si–F and Ge–H)", "note": "Its own record lists a doubt.", "r²SCAN+rVV10": 3.04, "HSE06-D3(BJ)": 2.9, "rev-vdW-DF2": 2.9, "RPBE": 2.58}, {"member": "H* + H* → H₂(g), at two top atoms that face each other across a trough (Si–H and Ge–H)", "r²SCAN+rVV10": 2.01, "HSE06-D3(BJ)": 2.06, "rev-vdW-DF2": 1.91, "RPBE": 1.73}, {"member": "I* + H* → HI(g), at two top atoms that face each other across a trough (Si–I and Ge–H)", "r²SCAN+rVV10": 2.89, "HSE06-D3(BJ)": 3.06, "rev-vdW-DF2": 2.79, "RPBE": 2.24}], "agreement": {"margin": 0.03, "all methods but RPBE": {"on_each_member's_sign": {"agree": 4, "disagree": 0}, "on_each_pair's_order": {"agree": 4, "disagree": 1, "too_close_to_tell": 1}}, "all methods": {"on_each_member's_sign": {"agree": 4, "disagree": 0}, "on_each_pair's_order": {"agree": 3, "disagree": 2, "too_close_to_tell": 1}}, "HSE06-D3(BJ) against r²SCAN+rVV10": {"on_each_member's_sign": {"agree": 4, "disagree": 0}, "on_each_pair's_order": {"agree": 4, "disagree": 1, "too_close_to_tell": 1}, "mean_difference": 0.0275, "mean_absolute_difference_as_percent_of_the_mean_size": 3.6, "mean_absolute_difference_in_changes_between_members_as_percent_of_their_mean_size": 30.3}, "rev-vdW-DF2 against r²SCAN+rVV10": {"on_each_member's_sign": {"agree": 4, "disagree": 0}, "on_each_pair's_order": {"agree": 6, "disagree": 0}, "mean_difference": -0.107, "mean_absolute_difference_as_percent_of_the_mean_size": 4.0, "mean_absolute_difference_in_changes_between_members_as_percent_of_their_mean_size": 4.8}, "RPBE against r²SCAN+rVV10": {"on_each_member's_sign": {"agree": 4, "disagree": 0}, "on_each_pair's_order": {"agree": 5, "disagree": 1}, "mean_difference": -0.485, "mean_absolute_difference_as_percent_of_the_mean_size": 18.0, "mean_absolute_difference_in_changes_between_members_as_percent_of_their_mean_size": 38.2}}}]}